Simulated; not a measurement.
{"formula": "Ti3Sn5S12", "space_group": "Pm", "property": "band gap under pressure", "method": {"name": "r²SCAN+rVV10, from cells of slightly less and more volume with the shape and atoms relaxed, at 0 K", "program": "dft", "known_error": "In our tests of r²SCAN on nine mostly stiff crystals without moments, the gap's dE/d ln V was on average 1.0 eV from the measured one and its dE/dP 7 meV per GPa, though a soft crystal's error per GPa can be many times that."}, "notes": ["Its molecules, chains or layers are only weakly bound to one another, so the modulus, and any slope per GPa, is rough.", "The slopes leave out spin–orbit coupling, which can change them."], "caution": "The crystal's structure or ground state is in some doubt; see the notes after the results.", "structure": {"cell": {"a": 9.017, "b": 3.608, "c": 13.567, "beta": 90.47}, "sites": [["Ti", "1a", 0, 0, 0], ["Ti", "1a", 0.4836, 0, 0.6046], ["Ti", "1b", 0.1678, 0.5, 0.5123], ["Sn", "1a", 0.3626, 0, 0.2363], ["Sn", "1a", 0.8692, 0, 0.395], ["Sn", "1b", 0.2933, 0.5, 0.8833], ["Sn", "1b", 0.6754, 0.5, 0.1097], ["Sn", "1b", 0.7803, 0.5, 0.732], ["S", "1a", 0.0085, 0, 0.5702], ["S", "1a", 0.096, 0, 0.8392], ["S", "1a", 0.3367, 0, 0.4549], ["S", "1a", 0.4968, 0, 0.0524], ["S", "1a", 0.5858, 0, 0.7711], ["S", "1a", 0.8602, 0, 0.1613], ["S", "1b", 0.0624, 0.5, 0.3498], ["S", "1b", 0.1551, 0.5, 0.0605], ["S", "1b", 0.3165, 0.5, 0.6627], ["S", "1b", 0.5595, 0.5, 0.2803], ["S", "1b", 0.6454, 0.5, 0.551], ["S", "1b", 0.8229, 0.5, 0.948]], "relaxed_in": "r²SCAN+rVV10", "starting_structure": "a calculated one from the Materials Project"}, "values": {"gap_slope_with_pressure_meV_per_GPa": -83.1, "gap_slope_with_log_volume_eV": 2.73, "least_direct_gap_slope_with_log_volume_eV": 2.77, "hydrostatic_bulk_modulus_GPa": 32.8}, "ground_state": {"method": "r²SCAN+rVV10", "program": "dft", "energy_above_hull_meV_per_atom": 7, "band_gap_eV": 0.47, "band_gap_with_spin_orbit_eV": 0.47, "magnetic_order": "none"}, "notes_on_the_results": {"notes": ["With 2% less and more volume (steps of 0.02 in ln V), and the shape and atoms relaxed, the pressure changes by +0.72 and −0.60 GPa, which is a bulk modulus of 32.8 GPa. Each 1% of volume changes a by 0.49%, b by 0.11% and c by 0.40%, and the angles too.", "The r²SCAN+rVV10 gap changes by −57 meV when squeezed and by +52 meV when stretched, so dE/d ln V is 2.73 eV and dE/dP is −83.1 meV per GPa.", "The least direct gap changes by −58 meV when squeezed and by +53 meV when stretched, so its dE/d ln V is 2.77 eV and its dE/dP is −84.3 meV per GPa.", "The remaining notes are on the crystal's structure and ground state.", "In r²SCAN+rVV10, a gap as narrow as this crystal's is often half the real one, or less."]}, "run_times": {"this_property": ["r²SCAN+rVV10 relaxation in a fixed cell, 9 runs (20 atoms, 84 k-points): from 24 s (4 steps) to 48 s (7 steps) on 16 vCPUs (AMD EPYC), summing to 5.5 min.", "r²SCAN+rVV10 single point with band energies, 3 runs (20 atoms, bands at 32 k-points): from 17 s to 19 s (both of those: 56 k-points) on 16 vCPUs (AMD EPYC), summing to 54 s.", "Together these used 1.7 vCPU-hours."]}}